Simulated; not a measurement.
{"formula": "TlInTiF6", "space_group": "Cm", "property": "relaxed structure and formation energy", "method": {"name": "r²SCAN+U (U = 1.4 eV on Ti)", "program": "our DFT code", "known_error": "On oxides and halides with a U in our tests, it missed measured formation enthalpies by 0.03 eV per atom and volumes by 1% on average. Its competing phases and elements may have used any of our builds. Put on one zero, their energies agreed within 0.13 meV per atom in nine of ten, but about one magnetic run in fifty ended in another state."}, "notes": ["A learned potential took the relaxation's first steps, and DFT finished it. No distortion of lower symmetry was looked for, except any that an order of spins or orbitals brings, so the crystal may be unstable against one.", "The values with spin–orbit coupling rest on a further run, with no atom moved. All the others leave it out. In our tests on six compounds, our DFT code and VASP differed by 0.01 eV per atom on average in the coupling's effect on the formation energy.", "The hull is built from a list of measured and predicted phases of these elements, in the same method. Most of those were relaxed by a learned potential and then loosely by DFT, which in a few left the potential's cell as it was.", "The energies of the metals with a U, and of O₂, F₂ and Cl₂, each have a shift that is fitted to measured formation enthalpies.", "In our tests on fluorides of Cr and Co, the method favoured the metal's higher valence by about 0.2 eV per metal atom, which bears on the energy above the hull.", "A label such as F1 counts that element's sites, in the structure's order.", "The formation energy is relative to hcp Tl, tetragonal In, Ti's fitted energy and F₂'s fitted energy.", "Our list of phases has no other structure of this formula, so none was compared.", "In our tests on five chlorides and bromides, the gap in r²SCAN with a U was up to 1.5 eV too narrow. We have tested no fluoride, whose gap may be several eV too narrow."], "values": {"formation_energy_eV_per_atom": -2.919, "energy_above_hull_meV_per_atom": 18, "band_gap_eV": 2.75, "gap_is_direct": false, "least_direct_gap_eV": 2.84, "density_g_per_cm3": 5.41, "volume_Å3_per_atom": 16.42, "magnetic_order": "none", "formation_energy_with_spin_orbit_eV_per_atom": -2.895, "band_gap_with_spin_orbit_eV": 2.75, "least_direct_gap_with_spin_orbit_eV": 2.83, "dimensions_of_bonding": 3, "is_polar": true, "nearest_neighbours_Å": {"Ti–F": 1.85, "In–F": 2.5, "Tl–F": 2.81}, "neighbours": {"Tl": "11 F at 2.81 to 3.11 Å", "In": "3 F (2 at 2.50 and 1 at 2.51 Å) [InF₃, with angles of 63 and 72°]", "Ti": "6 F at 1.85 to 1.91 Å [TiF₆ octahedron, angles 86 to 94°]", "F1 and F3": "1 Ti at 1.90 to 1.91 Å, 1 In at 2.50 to 2.51 Å (Ti–F–In 105 to 176°) and 2 Tl at 3.04 to 3.11 Å", "F2": "1 Ti at 1.85 Å and 1 Tl at 2.81 Å (Ti–F–Tl 168°)", "F4": "1 Ti at 1.86 Å and 2 Tl at 2.96 and 3.05 Å"}, "shortest_distances_of_other_pairs_Å": {"In–Ti": 3.52, "Tl–In": 3.68, "Tl–Ti": 3.76}, "lowest_mixture_of_other_formulas": [{"formula": "Tl2TiF6", "space_group": "P-3m1", "share_of_atoms": 0.364, "formation_energy_eV_per_atom": -2.98, "structure_is_from": "the Materials Project"}, {"formula": "TlIn2F7", "space_group": "Cmmm", "share_of_atoms": 0.303, "formation_energy_eV_per_atom": -2.681, "structure_is_from": "Alexandria"}, {"formula": "TiF3", "space_group": "C2/c", "share_of_atoms": 0.283, "formation_energy_eV_per_atom": -3.682, "structure_is_from": "the Materials Project"}, {"formula": "In", "share_of_atoms": 0.051}], "energy_above_that_mixture_meV_per_atom": 18}, "structure": {"cell": {"a": 9.677, "b": 6.197, "c": 4.931, "beta": 92.29}, "sites": [["Tl", "2a", 0, 0, 0], ["In", "2a", 0.3325, 0, 0.6634], ["Ti", "2a", 0.6482, 0, 0.3335], ["F", "2a", 0.5183, 0, 0.0336], ["F", "2a", 0.7715, 0, 0.6291], ["F", "4b", 0.033, 0.2899, 0.4965], ["F", "4b", 0.247, 0.2801, 0.1737]], "relaxed_in": "r²SCAN+U (U = 1.4 eV on Ti)", "before_relaxation": {"source": "a calculated one from the Alexandria database", "space_group": "Cm", "cell": {"a": 10.068, "b": 6.224, "c": 5.032, "beta": 92.63}, "sites": [["Tl", "2a", 0, 0, 0], ["In", "2a", 0.3404, 0, 0.6398], ["Ti", "2a", 0.6546, 0, 0.3223], ["F", "2a", 0.5222, 0, 0.0371], ["F", "2a", 0.7815, 0, 0.6057], ["F", "4b", 0.0488, 0.2862, 0.4912], ["F", "4b", 0.248, 0.2792, 0.1559]]}}, "notes_on_the_results": {"notes": ["Through its 11 F, Tl shares faces with 2 Ti, edges with 2 Tl, 2 In and 1 Ti, and corners with 6 Tl, 2 In and 3 Ti. Through its 3 F, In shares edges with 2 Tl and 1 Ti, and corners with 2 Tl and 1 Ti. Through its 6 F, Ti shares faces with 2 Tl, edges with 1 Tl and 1 In, and corners with 3 Tl and 1 In.", "No moments survive from a start with parallel spins.", "Occupations of the d shells' natural orbitals, out of 1 for each spin, with U = 1.4 eV on Ti: Ti, 0.26, 0.25, 0.16, 0.15 × 2 in both spins.", "The band gap is indirect, from the zone-boundary point k = (0.5, 0.5, −0.5) to Γ. The least direct gap lies at the zone-boundary point k = (0.5, 0.5, −0.5). Here k is in the reciprocal axes of the conventional cell."]}, "run_times": {"relaxation_and_ground_state": ["The learned potential PET-MAD, first guess at the structure, which DFT may not use (9 atoms): 13 s on 4 vCPUs (AMD EPYC).", "Our DFT code, r²SCAN+U single point, 2 runs (9 atoms): 10 s (48 k-points) and 25 s (72 k-points, spin-polarised) on 4 vCPUs (Intel Xeon).", "Our DFT code, r²SCAN+U relaxation (9 atoms, 72 k-points, 9 steps): 29 s on 4 vCPUs (Intel Xeon).", "Our DFT code, r²SCAN+U relaxation (9 atoms, 256 k-points, 2 steps): 5 s on 16 vCPUs (AMD EPYC).", "Our DFT code, r²SCAN+U single point with band energies (9 atoms, 256 k-points, bands at 121 k-points): 12 s on 16 vCPUs (Intel Xeon).", "Our DFT code, r²SCAN+U single point with band energies (9 atoms, 256 k-points, bands at 28 k-points): 30 s on 4 vCPUs (Intel Xeon).", "Our DFT code, r²SCAN+U+SOC single point with band energies (9 atoms, 48 k-points, bands at 11 k-points): 4 s on 16 vCPUs (AMD EPYC).", "Together these used 13 vCPU-minutes."]}}